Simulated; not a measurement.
{"formula": "Na2ZrSe3", "space_group": "C2/m", "property": "electric field gradients and quadrupole couplings", "method": {"name": "r²SCAN", "program": "dft", "known_error": "In our tests on 74 crystals, 83 quadrupole couplings of various elements lay typically 10% from the measured ones, and within 25% four times in five, though small ones can be far off."}, "notes": ["The gradients are for atoms at rest. Vzz is the tensor's principal value of largest size. A coupling is the size of eQVzz/h, for the isotope's tabulated quadrupole moment Q (Stone, IAEA, INDC(NDS)-0833, 2021). A site's number counts its element's sites in the structure's order.", "The remaining notes are on the crystal's structure and ground state.", "The gap in r²SCAN is typically 20 to 30% too narrow, by our tests."], "structure": {"cell": {"a": 6.955, "b": 12.061, "c": 7.247, "beta": 108.88}, "sites": [["Na", "2a", 0, 0, 0], ["Na", "2d", 0, 0.5, 0.5], ["Na", "4g", 0, 0.3425, 0], ["Zr", "4h", 0, 0.1686, 0.5], ["Se", "4i", 0.2157, 0, 0.7238], ["Se", "8j", 0.244, 0.1801, 0.2747]], "relaxed_in": "r²SCAN", "starting_structure": "a measured one from the Crystallography Open Database"}, "values": {"sites": {"Na1": {"Vzz_1e21_V_per_m2": -0.89, "asymmetry": 0.07, "Vzz_axis": "towards a neighbouring Se", "isotope": "23Na", "quadrupole_coupling_size_MHz": 2.23, "highest_NQR_line_MHz": 1.11}, "Na2": {"Vzz_1e21_V_per_m2": 0.142, "asymmetry": 0.18, "Vzz_axis": "at 65° to its shortest bond (to Se)", "isotope": "23Na", "quadrupole_coupling_size_MHz": 0.356, "highest_NQR_line_MHz": 0.179}, "Na3": {"Vzz_1e21_V_per_m2": 0.47, "asymmetry": 0.62, "Vzz_axis": "towards a neighbouring Se", "isotope": "23Na", "quadrupole_coupling_size_MHz": 1.17, "highest_NQR_line_MHz": 0.623}, "Zr": {"Vzz_1e21_V_per_m2": -0.89, "asymmetry": 0.22, "isotope": "91Zr", "quadrupole_coupling_size_MHz": 3.77, "highest_NQR_line_MHz": 1.12}, "Se1": {"Vzz_1e21_V_per_m2": -4.02, "asymmetry": 0.16}, "Se2": {"Vzz_1e21_V_per_m2": -3.31, "asymmetry": 0.09}}}, "ground_state": {"method": "r²SCAN", "program": "dft", "energy_above_hull_meV_per_atom": 0, "magnetic_order": "none"}, "run_times": {"this_property": ["r²SCAN single point with electric field gradients (12 atoms, 135 k-points): 22 s on 4 vCPUs (AMD EPYC)."]}}